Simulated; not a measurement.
{"formula": "BaSr3I8", "space_group": "R-3m", "property": "electric field gradients and quadrupole couplings", "method": {"name": "r²SCAN+rVV10", "program": "dft", "known_error": "In our tests on 74 crystals, 83 quadrupole couplings of various elements lay typically 10% from the measured ones, and within 25% four times in five, though small ones can be far off."}, "notes": ["The gradients are for atoms at rest. Vzz is the tensor's principal value of largest size. A coupling is the size of eQVzz/h, for the isotope's tabulated quadrupole moment Q (Stone, IAEA, INDC(NDS)-0833, 2021). A site's number counts its element's sites in the structure's order.", "Spin–orbit coupling is left out, which can move the gradients at and beside I. In our tests it moved some heavy elements' by next to nothing, and Bi's in Bi₂Se₃ by over half.", "The remaining notes are on the crystal's structure and ground state.", "The gap of a halide in r²SCAN+rVV10 is typically 25 to 35% too narrow, by our tests.", "With spin–orbit coupling a gap in r²SCAN+rVV10 is usually too narrow, so it needn't be nearer the real one than the gap without."], "structure": {"cell": {"a": 9.732, "c": 20.56}, "sites": [["Ba", "3a", 0, 0, 0], ["Sr", "9e", 0.5, 0, 0], ["I", "6c", 0, 0, 0.2473], ["I", "18h", 0.1599, 0.8401, 0.5799]], "relaxed_in": "r²SCAN+rVV10", "starting_structure": "a calculated one from the Alexandria database"}, "values": {"sites": {"Ba": {"Vzz_1e21_V_per_m2": 3.8, "asymmetry": 0.0, "isotope": "137Ba", "quadrupole_coupling_size_MHz": 21.7, "highest_NQR_line_MHz": 10.8}, "Sr": {"Vzz_1e21_V_per_m2": 1.77, "asymmetry": 0.33, "isotope": "87Sr", "quadrupole_coupling_size_MHz": 13.0, "highest_NQR_line_MHz": 2.15}, "I1": {"Vzz_1e21_V_per_m2": -4.44, "asymmetry": 0.0, "Vzz_axis": "along c", "isotope": "127I", "quadrupole_coupling_size_MHz": 73.8, "highest_NQR_line_MHz": 22.1}, "I2": {"Vzz_1e21_V_per_m2": 3.88, "asymmetry": 0.62, "Vzz_axis": "at right angles to c", "isotope": "127I", "quadrupole_coupling_size_MHz": 64.6, "highest_NQR_line_MHz": 18.2}}}, "ground_state": {"method": "r²SCAN+rVV10", "program": "dft", "energy_above_hull_meV_per_atom": 40, "magnetic_order": "none"}, "notes_on_the_results": {"notes": ["By Löwdin's projections, I1's p orbital along the axis of Vzz holds 1.81 electrons, and the two across it 1.79 each on average; I2's p orbital along the axis of Vzz holds 1.78 electrons, and the two across it 1.79 each on average. These counts move charge from anions to cations, so they compare only between sites with like neighbours, and to about 0.03 electron. In our tests an imbalance of under 0.2 electron followed the gradient poorly.", "The remaining notes are on the crystal's structure and ground state.", "The crystal's relaxation began in space group C2/m with 12 atoms in the primitive cell, and ended within 0.03 Å of the higher symmetry of space group R-3m."]}, "run_times": {"this_property": ["r²SCAN+rVV10 single point with electric field gradients (12 atoms, 72 k-points): 22 s on 16 vCPUs (Intel Xeon).", "r²SCAN+rVV10 single point (12 atoms, 72 k-points): 32 s on 16 vCPUs (Intel Xeon).", "Together these used 14 vCPU-minutes."]}}